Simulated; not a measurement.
{"formula": "RaPb2Br6", "space_group": "P-31m", "property": "relaxed structure and formation energy", "method": {"name": "r²SCAN+rVV10", "program": "dft", "known_error": "On compounds with a large volume per atom in our tests, it missed measured formation enthalpies by 0.06 eV per atom and volumes by 1.7% on average."}, "notes": ["A learned potential took the relaxation's first steps, and DFT finished it. No distortion of lower symmetry was looked for, except any that an order of spins or orbitals brings, so the crystal may be unstable against one.", "The values with spin–orbit coupling rest on a further run, with no atom moved. All the others leave it out. In our tests on four compounds of Pb, formation energies lay 0.12 eV per atom below measured enthalpies on average without the coupling, and 0.03 below with it.", "The hull is built from a list of measured and predicted phases of these elements, in the same method. Most of those were relaxed by a learned potential and then loosely by DFT, which in a few left the potential's cell as it was.", "Without spin–orbit coupling, which lowers free atoms of Tl, Pb, Bi and Po, the cohesive energy is too high.", "The formation energy is relative to bcc Ra, fcc Pb and solid Br₂.", "Our list of phases has no other structure of this formula, so none was compared.", "Nearly all the compounds of Ra from which the hull is built are copies of like elements' compounds, so a missing competing phase is likelier than usual.", "Radium has no stable isotope, so this crystal is radioactive.", "Without spin–orbit coupling, the gap in r²SCAN+rVV10 of a halide of Tl or Pb is typically about 10% too narrow.", "With spin–orbit coupling a gap in r²SCAN+rVV10 is usually too narrow, so it needn't be nearer the real one than the gap without."], "structure": {"cell": {"a": 7.696, "c": 7.024}, "sites": [["Ra", "1a", 0, 0, 0], ["Pb", "2d", "1/3", "2/3", 0.5], ["Br", "6k", 0.3619, 0, 0.2515]], "relaxed_in": "r²SCAN+rVV10", "before_relaxation": {"source": "a guess, made by putting other elements into another crystal's structure, with its cell estimated from like compounds, by learned potentials and a fit to DFT's volumes", "space_group": "P-31m", "cell": {"a": 7.749, "c": 7.054}, "sites": [["Ra", "1a", 0, 0, 0], ["Pb", "2d", "1/3", "2/3", 0.5], ["Br", "6k", 0.362, 0, 0.2545]]}}, "values": {"formation_energy_eV_per_atom": -1.461, "energy_above_hull_meV_per_atom": 79, "cohesive_energy_eV_per_atom": 3.32, "band_gap_eV": 3.62, "gap_is_direct": true, "least_direct_gap_eV": 3.62, "density_g_per_cm3": 5.16, "volume_Å3_per_atom": 40.03, "magnetic_order": "none", "formation_energy_with_spin_orbit_eV_per_atom": -1.395, "band_gap_with_spin_orbit_eV": 2.96, "least_direct_gap_with_spin_orbit_eV": 2.96, "dimensions_of_bonding": 3, "is_polar": false, "nearest_neighbours_Å": {"Pb–Br": 3.02, "Ra–Br": 3.3}, "neighbours": {"Ra": "6 Br at 3.30 Å [RaBr₆ octahedron, angles 86 to 94°]", "Pb": "6 Br at 3.02 Å [PbBr₆ octahedron, angles 85 to 95°]", "Br": "2 Pb at 3.02 Å and 1 Ra at 3.30 Å"}, "lowest_mixture_of_other_formulas": [{"formula": "PbBr2", "space_group": "Pnma", "share_of_atoms": 0.667, "formation_energy_eV_per_atom": -1.055, "structure_is_from": "the Materials Project"}, {"formula": "RaBr2", "space_group": "Pnma", "share_of_atoms": 0.333, "formation_energy_eV_per_atom": -2.511, "structure_is_by_analogy": true}], "energy_above_that_mixture_meV_per_atom": 79}, "notes_on_the_results": {"notes": ["Through its 6 Br, Ra shares corners with 12 Pb. Through its 6 Br, Pb shares edges with 3 Pb, and corners with 6 Ra.", "The relaxed crystal is itself among the listed phases, one built by analogy with a form of BaPb₂Br₆.", "No moments survive from a start with parallel spins.", "The band gap is direct, at A."]}, "run_times": {"relaxation_and_ground_state": ["The learned potential PET-MAD, first guess at the structure, which DFT may not use (9 atoms): 10 s on 4 vCPUs (Intel Xeon).", "r²SCAN+rVV10 single point, 2 runs (9 atoms): 28 s (3×3×3 k-mesh) and 75 s (36 k-points, spin-polarised) on 4 vCPUs (Intel Xeon).", "r²SCAN+rVV10 relaxation (9 atoms, 36 k-points, 9 steps): 3.5 min on 4 vCPUs (Intel Xeon).", "r²SCAN+rVV10 relaxation (9 atoms, 150 k-points, 2 steps): 20 s on 16 vCPUs (Intel Xeon).", "r²SCAN+rVV10 single point with band energies, 2 runs (9 atoms, 36 k-points): 30 s (bands at 3 k-points) and 37 s (bands at 38 k-points) on 4 vCPUs (Intel Xeon).", "r²SCAN+rVV10+SOC single point with band energies, 2 runs (9 atoms, 3×3×3 k-mesh): 60 s (bands at 9 k-points) and 1.7 min (with a search for the band edges over many further k-points) on 16 vCPUs (Intel Xeon).", "Together these used 75 vCPU-minutes."]}}